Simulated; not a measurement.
{"formula": "Pd12SiBi3", "space_group": "P4/mmm", "property": "electric field gradients and quadrupole couplings", "method": {"name": "r²SCAN", "program": "our DFT code", "known_error": "In our tests on 74 crystals, 83 quadrupole couplings of various elements lay typically 10% from the measured ones, and within 25% four times in five, though small ones can be far off."}, "notes": ["The gradients are for atoms at rest. Vzz is the tensor's principal value of largest size. A coupling is the size of eQVzz/h, for the isotope's tabulated quadrupole moment Q (Stone, IAEA, INDC(NDS)-0833, 2021, and for Bi arXiv:2503.19488). A site's number counts its element's sites in the structure's order. The gradients are calculated with harder PAW data than usual, which can change the gradients at elements other than Bi by about a tenth.", "Spin–orbit coupling is left out, which can move the gradients at and beside Bi. In our tests it moved some heavy elements' by next to nothing, and Bi's in Bi₂Se₃ by over half."], "caution": "Some of these results are doubtful; see the notes after them.", "values": {"sites": {"Pd1": {"Vzz_1e21_V_per_m2": -6.2, "asymmetry": 0.0, "isotope": "105Pd", "quadrupole_coupling_size_MHz": 98.9, "highest_NQR_line_MHz": 29.7}, "Pd2": {"Vzz_1e21_V_per_m2": -8.48, "asymmetry": 0.0, "isotope": "105Pd", "quadrupole_coupling_size_MHz": 135, "highest_NQR_line_MHz": 40.6}, "Pd3": {"Vzz_1e21_V_per_m2": -8.08, "asymmetry": 0.0, "isotope": "105Pd", "quadrupole_coupling_size_MHz": 129, "highest_NQR_line_MHz": 38.7}, "Pd4": {"Vzz_1e21_V_per_m2": -7.85, "asymmetry": 0.12, "isotope": "105Pd", "quadrupole_coupling_size_MHz": 125, "highest_NQR_line_MHz": 37.5}, "Pd5": {"Vzz_1e21_V_per_m2": -7.87, "asymmetry": 0.07, "isotope": "105Pd", "quadrupole_coupling_size_MHz": 126, "highest_NQR_line_MHz": 37.6}, "Si": {"Vzz_1e21_V_per_m2": -0.75, "asymmetry": 0.0}, "Bi1": {"Vzz_1e21_V_per_m2": -1.01, "asymmetry": 0.0, "Vzz_axis": "along c", "isotope": "209Bi", "quadrupole_coupling_size_MHz": 10.3, "highest_NQR_line_MHz": 1.72}, "Bi2": {"Vzz_1e21_V_per_m2": 6.75, "asymmetry": 0.0, "Vzz_axis": "along c", "isotope": "209Bi", "quadrupole_coupling_size_MHz": 68.9, "highest_NQR_line_MHz": 11.5}}}, "structure": {"cell": {"a": 4.062, "c": 16.017}, "sites": [["Pd", "1a", 0, 0, 0], ["Pd", "1b", 0, 0, 0.5], ["Pd", "2g", 0, 0, 0.2399], ["Pd", "4i", 0, 0.5, 0.1076], ["Pd", "4i", 0, 0.5, 0.3706], ["Si", "1c", 0.5, 0.5, 0], ["Bi", "1d", 0.5, 0.5, 0.5], ["Bi", "2h", 0.5, 0.5, 0.2402]], "relaxed_in": "r²SCAN", "starting_structure": "a calculated one from the Alexandria database"}, "ground_state": {"method": "r²SCAN", "program": "our DFT code", "energy_above_hull_meV_per_atom": 83, "magnetic_order": "none"}, "notes_on_the_results": {"notes": ["At Bi1, a coarser mesh of k-points changes the gradient by 21%.", "By Löwdin's projections, Bi1's p orbital along the axis of Vzz holds 1.02 electrons, and the two across it 1.01 each on average; Bi2's p orbital along the axis of Vzz holds 1.00 electrons, and the two across it 1.02 each on average. These counts move charge from anions to cations, so they compare only between sites with like neighbours, and to about 0.03 electron. In our tests an imbalance of under 0.2 electron followed the gradient poorly.", "The gradient at Pd1, Pd2, Pd3, Pd4 and Pd5 is what is left of large parts that cancel. In our repeats of gradients over 0.3 × 10²¹ V/m² that passed our other checks, our DFT code's and VASP's sizes differed by over a quarter at 3 of 36 sites of Pd and 12 of 55 of Pt.", "At Pd1, Pd2, Pd3, Pd4, Pd5 and Si, a coarser mesh of k-points may change the gradient by up to a quarter, or by 0.04 × 10²¹ V/m² where it is small."]}, "run_times": {"this_property": ["Our DFT code, r²SCAN single point with electric field gradients (16 atoms, 726 k-points, 800 eV cutoff): 58 s on 16 vCPUs (Intel Xeon).", "Our DFT code, r²SCAN single point with electric field gradients (16 atoms, 324 k-points, 800 eV cutoff): 1.7 min on 4 vCPUs (Intel Xeon).", "Our DFT code, r²SCAN single point (16 atoms, 324 k-points): 79 s on 4 vCPUs (Intel Xeon).", "Together these used 28 vCPU-minutes."]}}